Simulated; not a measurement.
{"formula": "LaTaO4", "space_group": "P2/c", "property": "elastic stiffness", "method": {"name": "r²SCAN, from the stresses under strains of about 1% with the atoms relaxed, at 0 K", "program": "dft", "known_error": "In our tests of r²SCAN on semiconductors and insulators without moments, the bulk modulus was typically 6% from the measured one (167 crystals), and the shear modulus 4%, mostly too high (57)."}, "notes": ["The constants are the independent ones, in Voigt's notation, with x along a and y in the plane of a and b.", "The first three moduli are a polycrystal's, as Hill's means of Reuss's and Voigt's bounds, and they give the sound speeds and the Debye temperature. The hydrostatic bulk modulus is a single crystal's, in the limit of zero pressure. The minimum conductivity is Cahill's estimate of what vibrations alone would carry in the same solid fully disordered, at high temperature, and isn't the crystal's.", "An elastically stable crystal can still have unstable vibrations.", "The values leave out spin–orbit coupling.", "The remaining notes are on the crystal's structure and ground state.", "In a wide-gap oxide of Ti, V, Nb, Ta, Mo or W, the gap in r²SCAN is typically 0 to 15% below the measured edge of absorption, by our tests."], "structure": {"cell": {"a": 5.32, "b": 5.721, "c": 5.48, "beta": 96.62}, "sites": [["La", "2e", 0, 0.2339, 0.25], ["Ta", "2f", 0.5, 0.6817, 0.25], ["O", "4g", 0.2599, 0.102, 0.6156], ["O", "4g", 0.28, 0.4375, 0.9941]], "relaxed_in": "r²SCAN", "starting_structure": "a calculated one from the Alexandria database"}, "values": {"bulk_modulus_GPa": 146, "shear_modulus_GPa": 63.0, "young_modulus_GPa": 165, "poisson_ratio": 0.31, "elastically_stable": true, "elastic_constants_GPa": {"C11": 263, "C12": 99.0, "C13": 128, "C22": 178, "C23": 95.1, "C33": 272, "C44": 67.8, "C55": 65.8, "C66": 60.0, "C15": 17.0, "C25": -12.1, "C35": 11.1, "C46": -11.6}, "density_g_per_cm3": 7.69, "hydrostatic_bulk_modulus_GPa": 142, "bulk_modulus_bounds_GPa": [142, 151], "shear_modulus_bounds_GPa": [61.2, 64.8], "universal_anisotropy_index": 0.36, "bulk_over_shear_modulus": 2.32, "young_moduli_along_x_y_z_GPa": [178, 125, 193], "linear_compressibilities_along_x_y_z_per_TPa": [1.56, 3.91, 1.57], "longitudinal_sound_speed_km_per_s": 5.47, "transverse_sound_speed_km_per_s": 2.86, "mean_sound_speed_km_per_s": 3.2, "debye_temperature_K": 397, "minimum_lattice_thermal_conductivity_W_per_m_K": 1.1}, "ground_state": {"method": "r²SCAN", "program": "dft", "energy_above_hull_meV_per_atom": 0, "magnetic_order": "none"}, "run_times": {"this_property": ["r²SCAN relaxation in a fixed cell for the elastic constants, 9 runs (12 atoms, 120 k-points): from 7 s (1 step) to 20 s (6 steps) on 16 vCPUs (AMD EPYC), summing to 2.0 min."]}}